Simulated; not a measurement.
{"series": "Loss of X from TiHX3 as a radical, in the gas", "what_changes": "the ligand X", "about": "These values are gathered from the members' own records, and the series may have further members that aren't given here. A pair of members is compared in the methods that have both. The methods disagree on it if two put it in opposite orders, each by more than any stated margin, and it's otherwise too close to tell if one is within that margin. Signs are counted likewise. A percentage is null where the mean size is within the margin. Agreement between methods doesn't show that they're right.", "quantities": [{"quantity": "the reaction's enthalpy at 298 K, in kJ/mol", "methods_and_checks": ["Single points, in Gaussian bases, on PBE0-D3(BJ) structures, with shared vibrational and spin–orbit terms. CCSD(T) is in a triple-zeta basis, with MP2's correction to quadruple zeta. A member may never have been made. The check that follows covers only the members that are marked as within it. On 30 measured transition metals' bond enthalpies (nearly all to F, Cl or methyl, and none of them to Zr or Hf), ωB97M-V is off by a mean of 18 kJ/mol (4.8%), and passes the marks that were set beforehand."], "members": [{"member": "TiHCl3 (X = Cl)", "note": "It's within the check.", "ωB97M-V": 389.7, "PBE0-D3(BJ)": 402.4, "r²SCAN-D4": 435.0, "ωB97M(2)": 409.7, "CCSD(T)": 409.9}, {"member": "TiH(NMe2)3 (X = NMe2, dimethylamido)", "note": "ωB97M-V's reaction energy is 36 kJ/mol below CCSD(T)'s 378 (both electronic), so the main value is unsure.", "ωB97M-V": 329.3, "PBE0-D3(BJ)": 326.4, "r²SCAN-D4": 337.3, "ωB97M(2)": 356.9, "CCSD(T)": 365.4}, {"member": "TiH(OMe)3 (X = OMe, methoxo)", "note": "ωB97M-V's reaction energy is 31 kJ/mol below CCSD(T)'s 451 (both electronic), so the main value is unsure.", "ωB97M-V": 403.5, "PBE0-D3(BJ)": 403.9, "r²SCAN-D4": 425.9, "ωB97M(2)": 426.0, "CCSD(T)": 434.3}], "agreement": {"margin": 4.0, "all methods": {"on_each_member's_sign": {"agree": 3, "disagree": 0}, "on_each_pair's_order": {"agree": 2, "disagree": 1}}, "PBE0-D3(BJ) against ωB97M-V": {"on_each_member's_sign": {"agree": 3, "disagree": 0}, "on_each_pair's_order": {"agree": 2, "disagree": 0, "too_close_to_tell": 1}, "mean_difference": 3.4, "mean_absolute_difference_as_percent_of_the_mean_size": 1.4, "mean_absolute_difference_in_changes_between_members_as_percent_of_their_mean_size": 21.0}, "r²SCAN-D4 against ωB97M-V": {"on_each_member's_sign": {"agree": 3, "disagree": 0}, "on_each_pair's_order": {"agree": 2, "disagree": 1}, "mean_difference": 25.2, "mean_absolute_difference_as_percent_of_the_mean_size": 6.7, "mean_absolute_difference_in_changes_between_members_as_percent_of_their_mean_size": 50.3}, "ωB97M(2) against ωB97M-V": {"on_each_member's_sign": {"agree": 3, "disagree": 0}, "on_each_pair's_order": {"agree": 3, "disagree": 0}, "mean_difference": 23.4, "mean_absolute_difference_as_percent_of_the_mean_size": 6.2, "mean_absolute_difference_in_changes_between_members_as_percent_of_their_mean_size": 10.2}, "CCSD(T) against ωB97M-V": {"on_each_member's_sign": {"agree": 3, "disagree": 0}, "on_each_pair's_order": {"agree": 3, "disagree": 0}, "mean_difference": 29.0, "mean_absolute_difference_as_percent_of_the_mean_size": 7.8, "mean_absolute_difference_in_changes_between_members_as_percent_of_their_mean_size": 21.4}}}, {"quantity": "the length of the bond that breaks, in Å", "methods_and_checks": ["Relaxed in PBE0-D3(BJ), in the DFT code. On 33 measured gas-phase bond lengths, PBE0-D3(BJ) is off by a mean of 0.009 Å (0.5%), and passes the marks that were set beforehand."], "members": [{"member": "TiHCl3 (X = Cl)", "PBE0-D3(BJ)": 2.163}, {"member": "TiH(NMe2)3 (X = NMe2, dimethylamido)", "PBE0-D3(BJ)": 1.88}, {"member": "TiH(OMe)3 (X = OMe, methoxo)", "PBE0-D3(BJ)": 1.771}]}]}